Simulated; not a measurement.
{"title": "Al in place of In, by its depth in InP(110)", "sort": "surface segregation", "process": "epitaxy on InP from the vapour, or its doping, pretreatment or contamination", "equation": "Al (deep) + In (shallow) → Al (shallow) + In (deep)", "surface": "InP(110): unreconstructed, and the face of cleavage rather than the usual one of growth. It is clean.", "series": [{"series": "surface segregation, as the face changes (dopant: Al; its sublattice: cation sites; crystal: InP; cover: none)", "what_changes": "the face", "here": "(110)"}, {"series": "surface segregation, as the crystal changes (dopant: Al; its sublattice: cation sites; face: (110); cover: none)", "what_changes": "the crystal", "here": "InP"}, {"series": "surface segregation, as the dopant changes (its sublattice: cation sites; crystal: InP; face: (110); cover: none)", "what_changes": "the dopant", "here": "Al"}], "method": {"slab": "The slab has 9 atomic layers, and was built at the bulk's r²SCAN+rVV10 lattice constants. Its lowest layer is held, as is the underside's ending of H. The top's reconstruction and cover were chosen, and weren't tested against others. The dopant was relaxed from the lattice's sites. No other form, such as an interstitial, was searched for. For this record DFT relaxed all but the 24 held atoms of the slab's 120 (AlIn₅₃P₅₄H₁₂), in a periodic cell of 12.49 by 11.77 Å at 90° (1.47 nm²) that is 30 Å high.", "dft": "Plane-wave PAW DFT in our DFT code, with a cutoff of 510 eV (around which the plane waves fade out), a 2×2 mesh of k-points shifted from Γ by 0.5 and 0.5 of a step, Gaussian smearing of 0.02 eV and a dipole correction. Structures were converged on r²SCAN+rVV10's own forces, to 0.03 eV/Å unless a doubt says otherwise, by our optimiser, in which a learned potential only chooses the next point. Each energy is then a single point with a search for lower electronic states, magnetic ones included. The values in HSE06-D3(BJ), rev-vdW-DF2, RPBE and ωB97M-V are such single points on r²SCAN+rVV10's structures, and not those methods' own minima or saddles. RPBE has no dispersion term, so can put a state that dispersion binds, as it does a large adsorbed molecule, far too high.", "search": "Each slab was relaxed by DFT from the built lattice, with no search for rebuilt forms, so a lower form may exist."}, "known_errors": ["This sort of step missed our check against measurements. Against 6 measured segregation enthalpies on Si(001) and Ge(001), r²SCAN+rVV10 was off by 0.29 eV on average (53% of their mean size), and too low in 4. On the same structures the error was 0.30 eV (53%) in HSE06-D3(BJ), 0.26 eV (47%) in rev-vdW-DF2, 0.28 eV (51%) in RPBE. Of 9 differences over 0.3 eV between those cases, r²SCAN+rVV10 had the right sign in 8, and was off by 0.39 eV (72%) on average. The references are all one laboratory's, from growth that may not have reached equilibrium, and no compound was checked.", "On our structures, mostly of non-metals, VASP's single points repeated 133 of r²SCAN+rVV10's barriers to 0.008 eV on average (1% of their mean size), and 159 reaction energies to 0.012 eV (1%). A finer k-mesh moved such values by under 0.01 eV on average (under 1%), and by 0.17 eV at most.", "Segregation energies can depend more on the k-mesh than that average, where the dopant gives a carrier. A dopant can also give its carrier to the surface's own states, and its energy then needn't have levelled off by the deep reference's layer.", "Energies are electronic ones, extrapolated to no smearing, with no zero-point, thermal or entropy terms and no spin–orbit coupling. They hold for this slab and coverage, and the slab's size wasn't varied for this case."], "values": [{"quantity": "segregation energy to the top atomic layer", "definition": "The neutral slab's energy with the Al atom there, less that with it in the sixth atomic layer, so it's negative where the shallower site is favoured. There is one Al atom to 147 Å² of the face, so neither state is the dilute bulk's.", "eV": {"r²SCAN+rVV10": 0.28, "HSE06-D3(BJ)": 0.28, "rev-vdW-DF2": 0.33, "RPBE": 0.33, "ωB97M-V": 0.25}, "agreement": "The slab's 4 methods with dispersion agree on the sign, and span 0.08 eV, or 29% of r²SCAN+rVV10's value. RPBE, without dispersion, has the same sign as r²SCAN+rVV10."}, {"quantity": "segregation energy to the second atomic layer", "definition": "As for the value before, at this site.", "eV": {"r²SCAN+rVV10": -0.03, "HSE06-D3(BJ)": -0.06, "rev-vdW-DF2": 0.0, "RPBE": -0.01, "ωB97M-V": -0.04}, "agreement": "The slab's 4 methods with dispersion span 0.06 eV."}, {"quantity": "segregation energy to the third atomic layer", "definition": "As for the value before, at this site.", "eV": {"r²SCAN+rVV10": 0.0, "HSE06-D3(BJ)": -0.01, "rev-vdW-DF2": -0.01, "RPBE": -0.02, "ωB97M-V": 0.0}, "agreement": "The slab's 4 methods with dispersion span 0.01 eV."}, {"quantity": "segregation energy to the fourth atomic layer", "definition": "As for the value before, at this site.", "eV": {"r²SCAN+rVV10": -0.01, "HSE06-D3(BJ)": -0.01, "rev-vdW-DF2": -0.01, "RPBE": 0.0, "ωB97M-V": -0.01}, "agreement": "The slab's 4 methods with dispersion agree on the sign, and span 0.00 eV."}], "states": {"about": "All of these are r²SCAN+rVV10's, unless a key names another method. An atom's number is its place in the cell, and a bonded neighbour is any atom within about 1.3 times the sum of the covalent radii, which at a saddle can be a mere contact. A slab's gap and edges are those of the whole thin slab at its k-points, surface states and underside included, so they aren't the material's own. Those points omit Γ, so they can overstate even the slab's gap, and serve only to compare states. The dipole is the whole cell's, and is positive where its positive end is on top.", "each": [{"state": "Al in the top atomic layer", "formula": "AlIn₅₃P₅₄H₁₂", "forms_relaxed_by_dft": 1, "bonded_neighbours_Å": {"Al8": "P5 2.34, P20 2.34, P4 2.34"}, "bader_charges_e": {"Al8": 2.07}, "gap_eV": {"r²SCAN+rVV10": 1.85, "HSE06-D3(BJ)": 2.25}, "band_edges_from_the_vacuum_eV": {"r²SCAN+rVV10": {"highest_filled": -5.57, "lowest_empty": -3.73}, "HSE06-D3(BJ)": {"highest_filled": -5.77, "lowest_empty": -3.53}}, "dipole_e_Å": -0.06, "positions_Å": "P4 2.23 4.28 24.21; P5 6.09 4.28 24.21; Al8 4.16 5.41 23.52; P20 4.16 7.21 22.03"}, {"state": "Al in the second atomic layer", "formula": "AlIn₅₃P₅₄H₁₂", "forms_relaxed_by_dft": 1, "bonded_neighbours_Å": {"Al16": "P4 2.37, P13 2.40, P14 2.40, P28 2.42"}, "bader_charges_e": {"Al16": 2.18}, "gap_eV": {"r²SCAN+rVV10": 1.89, "HSE06-D3(BJ)": 2.29}, "band_edges_from_the_vacuum_eV": {"r²SCAN+rVV10": {"highest_filled": -5.57, "lowest_empty": -3.68}, "HSE06-D3(BJ)": {"highest_filled": -5.76, "lowest_empty": -3.48}}, "dipole_e_Å": -0.04, "positions_Å": "P4 2.08 4.00 24.06; P13 0.11 1.48 21.92; P14 4.05 1.48 21.92; Al16 2.08 2.85 21.99; P28 2.08 4.24 20.01"}, {"state": "Al in the third atomic layer", "formula": "AlIn₅₃P₅₄H₁₂", "forms_relaxed_by_dft": 1, "bonded_neighbours_Å": {"Al32": "P44 2.38, P20 2.40, P28 2.41, P29 2.41"}, "bader_charges_e": {"Al32": 2.19}, "gap_eV": {"r²SCAN+rVV10": 1.86, "HSE06-D3(BJ)": 2.26}, "band_edges_from_the_vacuum_eV": {"r²SCAN+rVV10": {"highest_filled": -5.57, "lowest_empty": -3.72}, "HSE06-D3(BJ)": {"highest_filled": -5.77, "lowest_empty": -3.51}}, "dipole_e_Å": -0.04, "positions_Å": "P20 4.16 7.20 21.79; P28 2.20 4.40 19.91; P29 6.12 4.40 19.91; Al32 4.16 5.79 19.85; P44 4.16 7.18 17.91"}, {"state": "Al in the fourth atomic layer", "formula": "AlIn₅₃P₅₄H₁₂", "forms_relaxed_by_dft": 1, "bonded_neighbours_Å": {"Al40": "P28 2.39, P52 2.40, P38 2.40, P37 2.40"}, "bader_charges_e": {"Al40": 2.19}, "gap_eV": {"r²SCAN+rVV10": 1.88, "HSE06-D3(BJ)": 2.28}, "band_edges_from_the_vacuum_eV": {"r²SCAN+rVV10": {"highest_filled": -5.57, "lowest_empty": -3.69}, "HSE06-D3(BJ)": {"highest_filled": -5.76, "lowest_empty": -3.48}}, "dipole_e_Å": -0.04, "positions_Å": "P28 2.08 4.22 19.78; P37 0.12 1.48 17.80; P38 4.05 1.48 17.80; Al40 2.08 2.86 17.81; P52 2.08 4.23 15.85"}, {"state": "Al in the sixth atomic layer", "formula": "AlIn₅₃P₅₄H₁₂", "forms_relaxed_by_dft": 1, "bonded_neighbours_Å": {"Al64": "P52 2.40, P61 2.40, P62 2.40, P76 2.40"}, "bader_charges_e": {"Al64": 2.19}, "gap_eV": {"r²SCAN+rVV10": 1.88, "HSE06-D3(BJ)": 2.28}, "band_edges_from_the_vacuum_eV": {"r²SCAN+rVV10": {"highest_filled": -5.57, "lowest_empty": -3.69}, "HSE06-D3(BJ)": {"highest_filled": -5.76, "lowest_empty": -3.48}}, "dipole_e_Å": -0.04, "positions_Å": "P52 2.08 4.23 15.59; P61 0.12 1.48 13.65; P62 4.05 1.48 13.65; Al64 2.08 2.85 13.63; P76 2.08 4.23 11.67"}]}, "run_times": ["r²SCAN+rVV10 relaxation in our DFT code, with the learned potential PET-MAD choosing the steps, 5 runs (120 atoms): 128 to 159 s each on 16 vCPUs (AMD EPYC, Intel Xeon).", "r²SCAN+rVV10 single point in our DFT code, with a search for lower electronic states, 5 runs (120 atoms): 237 to 425 s each on 16 vCPUs (AMD EPYC, AMD EPYC 9755, Intel Xeon, Intel Xeon 6975P-C).", "rev-vdW-DF2 single point in our DFT code, with a search for lower electronic states, 5 runs (120 atoms): 98 to 409 s each on 16 vCPUs (AMD EPYC, AMD EPYC 9755, Intel Xeon).", "RPBE single point in our DFT code, with a search for lower electronic states, 5 runs (120 atoms): 105 to 240 s each on 16 vCPUs (AMD EPYC, Intel Xeon, Intel Xeon 6975P-C).", "HSE06-D3(BJ) single point in our DFT code, with a search for lower electronic states, 5 runs (120 atoms): 30 to 33 s each on one H100.", "ωB97M-V single point in our DFT code, with a search for lower electronic states, 5 runs (120 atoms): 91 to 101 s each on one H100."]}